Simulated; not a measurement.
{"formula": "Sc2S3", "space_group": "C2/m", "property": "point defect", "of": {"defect": "Er on Sc's site", "site": ["Sc", "2d", 0, 0.5, 0.5]}, "method": {"name": "r²SCAN supercell at one k-point, searched from several starting structures in PBEsol, corrected for its size, and set against HSE06's band edges, with the 4f electrons of Er held in the core, as many as Er³⁺ has", "program": "VASP 6.6.1, with our DFT code for the band edges and the permittivity, and pydefect 0.10.1 for the correction", "known_error": "This sort of defect wasn't checked systematically, but donors' levels deeper than 0.1 eV were 0.4 eV from measured ones on average, and anion vacancies' 0.6 eV; any level at which the 4f shell of Er gains or loses an electron is missing, and so is any charge that needs one; formation energies were 0.5 eV off for Schottky and Frenkel pairs, nearly all in halides, and a like calculation of neutral oxygen vacancies was 0.8 eV off."}, "notes": ["The 4f electrons of Er are held in the core, so any band edge, level or trapping that they would bring is left out.", "An electron that might trap itself beside it wasn't sought. Only the nearest neighbours are listed, so longer bonds may be left out.", "The remaining notes are on the crystal's structure and ground state.", "The gap in r²SCAN is typically 20 to 30% too narrow, by our tests."], "caution": "Some of these results are doubtful; see the notes after them.", "structure": {"cell": {"a": 6.404, "b": 11.076, "c": 6.37, "beta": 109.55}, "sites": [["Sc", "2a", 0, 0, 0], ["Sc", "2d", 0, 0.5, 0.5], ["Sc", "4g", 0, 0.3328, 0], ["S", "4i", 0.2622, 0, 0.7556], ["S", "8j", 0.2487, 0.338, 0.7595]], "relaxed_in": "r²SCAN", "starting_structure": "a calculated one from the Materials Project"}, "values": {"host_band_gap_eV": 1.92, "stable_charges": [0], "transition_levels": [], "formation_energy_with_fermi_level_at_valence_band_top_eV": {"0": 0.03}, "formation_energy_with_fermi_level_in_mid_gap_eV": 0.03, "growth_for_these_energies": {"favours_the_defect": "most", "chemical_potentials_from_elements_at_0_K_eV": {"Er": -3.23, "Sc": -2.69}, "in_equilibrium_with": ["solid Er₂S₃ (structure by analogy)"]}}, "ground_state": {"method": "r²SCAN", "program": "our DFT code", "energy_above_hull_meV_per_atom": 0, "magnetic_order": "none"}, "notes_on_the_results": {"notes": ["Charges from +2 to −2 were calculated, in a supercell of 50 atoms whose images lie 10.4 Å apart. There, at one mean-value k-point, away from Γ, VASP relaxed 18 defect structures with PBEsol, and then, with r²SCAN, the best at each charge that the defect held. A relaxation stops, often at its first step in the second functional, once it is predicted to gain under 4 meV more in the first or 8 meV in the second, and that gain is counted. One that runs out of steps may have up to 50 meV left. The size correction (after Kumagai and Oba) uses a static permittivity of 20 to 22 by axis. Of three sites it is on the one that is lowest at a charge of 0, by 0.22 and 0.22 eV in PBEsol. Its other charges were started only there, and on another site its levels may differ.", "Aligned by the mean electrostatic potential, HSE06's valence-band top lies 0.30 eV below r²SCAN's, and its conduction-band bottom 0.29 eV above r²SCAN's, whose gap is 1.33 eV with the supercell's settings. Unless it is said below, a deep level stays put while those edges move, so its depth changes by that edge's shift.", "The defect is neutral at every Fermi level, with no level in the gap.", "At a charge of 0, it has 6 S at 2.64 to 2.67 Å, where Sc had 6 S at 2.59 Å.", "With the Fermi level at the valence-band top, the formation energy is 1.20 eV at a charge of +2. By these runs that charge is never stable, and in a larger cell the defect may not keep it.", "Another form of this crystal is 4 meV per atom lower, so this one may be unstable to a distortion that this supercell can't hold."]}, "run_times": {"this_property": ["Our DFT code, r²SCAN single point (10 atoms, 36 k-points): 8 s on 4 vCPUs (AMD EPYC).", "Our DFT code, HSE06 single point with band energies (10 atoms, 80 k-points, bands at 2 k-points): 86 s on 16 vCPUs (AMD EPYC).", "Our DFT code, r²SCAN single point with band energies (10 atoms, 100 k-points, bands at 4 k-points): 8 s on 4 vCPUs (AMD EPYC).", "Our DFT code, r²SCAN DFPT Γ-point phonons, permittivity and Born charges with their ground state (10 atoms, 80 k-points, further k-points of its own for the field's response): 44 s on 16 vCPUs (AMD EPYC).", "pydefect, finite-size charge corrections, 17 runs: 2 to 3 s each on 4 vCPUs (AMD EPYC), summing to 35 s.", "Its runs, timed or not, include those on the perfect crystal, and any on an element, but not those behind its hull of competing phases."]}}